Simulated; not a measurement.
{"formula": "In0.967B0.033N", "space_group": "P6_3mc", "property": "random alloy", "of": {"alloy": "In1-xBxN", "x": 0.033}, "method": {"name": "r²SCAN on a special quasirandom cell of 120 atoms, at 0 K and without the entropy of mixing; the gap is HSE06's without spin–orbit coupling, self-consistent on one k-point, plus what a dense mesh adds in the end members, and with degenerate band edges averaged", "program": "The DFT code, and icet 4.0 for the arrangement", "known_error": "In our tests on 14 alloys of tetrahedral semiconductors, the gap (with spin–orbit coupling, where that was calculated) was on average 0.2 eV narrower than the measured one (mostly at low temperature)."}, "notes": ["In our tests two codes' mixing energies differed by up to 1.3 meV per atom, which here would be 0.08 eV in the interaction parameter.", "The cell holds only 2 B atoms, so it is a rough stand-in for a random alloy, above all for the bowing.", "The distances are means over each shared site's 4 nearest atoms.", "Our list of phases has no other structure of this formula, so none was compared."], "values": {"band_gap_eV": 0.75, "band_gap_with_spin_orbit_eV": 0.75, "gap_type": "direct", "valence_top_at": "Γ", "conduction_bottom_at": "Γ", "bowing_at_this_x_eV": 7.33, "end_members_gaps_in_this_structure_eV": {"InN": 0.67, "BN": 6.53}, "mixing_energy_meV_per_atom": 48.7, "interaction_parameter_eV_per_shared_site": 3.022, "formation_energy_eV_per_atom": -0.091, "density_g_per_cm3": 6.87, "volume_Å3_per_atom": 15.15, "volume_above_vegards_law_percent": -0.1, "mean_nearest_neighbour_distances_Å": {"In–N": 2.16, "B–N": 1.67}}, "structure": {"cell": {"a": 3.513, "c": 5.67}, "sites": [[{"In": 0.967, "B": 0.033}, "2b", "1/3", "2/3", 0], ["N", "2b", "1/3", "2/3", 0.3792]], "relaxed_in": "r²SCAN", "starting_structure": "one between the relaxed InN and BN, both begun in the structure of InN, which is a measured one from the Crystallography Open Database"}, "ground_state": {"method": "r²SCAN", "program": "dft", "energy_above_hull_meV_per_atom": 51}, "notes_on_the_results": {"notes": ["The bowing is of the gap at Γ, which is 0.67 eV in InN and 10.10 in BN.", "The structure is the supercell's average, in InN's symmetry, and the atoms lie up to 0.49 Å from its sites. A learned potential took the relaxation's first steps, and DFT finished it.", "The formation energy is relative to tetragonal In, α-rhombohedral B and N₂ molecules."]}, "run_times": {"this_property": ["r²SCAN single point, 7 runs (4 atoms): from 3 s (600 k-points, light settings) to 9 s (240 k-points) on 4 vCPUs (AMD EPYC), summing to 34 s.", "r²SCAN relaxation, 2 runs (4 atoms): 5 s (486 k-points, 6 steps) and 7 s (847 k-points, 5 steps) on 4 vCPUs (AMD EPYC).", "r²SCAN relaxation, 2 runs: 8 s (4 atoms, 4,332 k-points, 3 steps) and 95 s (120 atoms, 2×2×2 k-mesh, 4 steps) on 16 vCPUs (AMD EPYC).", "r²SCAN single point with band energies, 7 runs (4 atoms): from 3 s (847 k-points, bands at 3 k-points) to 6 s (486 k-points, bands at 189 k-points) on 4 vCPUs (AMD EPYC), summing to 31 s.", "r²SCAN single point with band energies (120 atoms, 1 k-point, bands at 4 k-points): 44 s on 16 vCPUs (AMD EPYC).", "The learned potential PET-MAD, first guess at the structure, which DFT may not use (4 atoms): 13 s on 4 vCPUs (AMD EPYC).", "The learned potential PET-MAD, relaxations of the shaken end members, with the choice of their supercell (120 atoms): 55 s on 4 vCPUs (AMD EPYC).", "HSE06 single point with band energies, 4 runs (4 atoms, bands at 3 k-points): from 7 s to 13 s (both of those: 320 k-points) on 16 vCPUs (AMD EPYC), summing to 37 s.", "icet and the learned potential PET-MAD, search for a special quasirandom structure, and its relaxation to start DFT from (120 atoms): 54 s on 4 vCPUs (AMD EPYC).", "r²SCAN+SOC single point with band energies, 2 runs (4 atoms, 30 k-points, bands at 3 k-points): 4 to 7 s each on 4 vCPUs (AMD EPYC).", "HSE06 single point with unfolded bands (120 atoms, 1 k-point, bands at 2 k-points): 34 min on 16 vCPUs (AMD EPYC).", "Together these used 10 vCPU-hours.", "Its runs, timed or not, include those on its pure end members."]}}